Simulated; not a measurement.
{"formula": "ScTaFe2", "space_group": "Fm-3m", "property": "orbital make-up of the electronic states", "method": {"name": "r²SCAN, with Löwdin's projections of the states", "program": "our DFT code", "known_error": "In our tests on 61 crystals, our DFT code and VASP agreed within 0.05 eV on a centre and 1 point on a share nine times in ten, but another choice of orbitals often changes a share by 10 to 60% of itself, and typically moves a centre by 0.1 eV, or by 0.3 for an early metal's d and 0.7 for a metal's p."}, "notes": ["Our DFT code projects the states on free atoms' orbitals, made orthogonal by Löwdin's method, and our own script averages over energy, so counts and shares are approximate.", "A shell's centre is the mean energy of the middle 80% of its filled states, over all its element's atoms, and its marks are the means around their 10% and 90% points. Its count includes its share of the bonds, so a formally empty shell has one too.", "Energies are from the Fermi level, and states are counted down to −12 eV, or −17 for Sc 3d and Ta 5d. A shell may have gaps between its marks, so its centre is a mean and needn't be a level. Weight in a distant band can pull a mark far out, and the centre too.", "Densities of states are of both spins, and are converged to about 5%, except beside narrow peaks and in dips. Those at the Fermi level are averaged over about 0.1 eV, so beside a steep edge they take in its tail.", "The rest of the states lies in shells that aren't named, such as most elements' outer s, or in no orbital, as between the atoms. Most metals' empty p shells aren't projected on, so their neighbours' counts and shares take in part of that weight.", "The d shell of Sc is wide enough to take in part of the neighbours' states, so its weight in the filled states and at the Fermi level can be too high.", "These states are calculated without spin–orbit coupling, which would split Ta 5d.", "The remaining notes are on the crystal's structure and ground state.", "r²SCAN puts the magnetic metals Cr, Fe and Co too low in energy beside many of their compounds, so one that has been made can seem unstable, most of all where that element is among its competing phases.", "r²SCAN can give a metal moments that are too large, or that the real one lacks, and can choose the wrong order."], "caution": "The crystal's structure or ground state is in some doubt; see the notes after the results.", "values": {"filled_shells": {"Sc 3d": {"electrons_per_atom": 2.0, "centre_eV": -2.14, "lower_mark_eV": -4.0, "upper_mark_eV": -0.7}, "Ta 5d": {"electrons_per_atom": 4.1, "centre_eV": -2.36, "lower_mark_eV": -3.8, "upper_mark_eV": -1.0}, "Fe 3d": {"electrons_per_atom": 6.9, "centre_eV": -1.64, "lower_mark_eV": -3.1, "upper_mark_eV": -0.6}}, "states_at_the_fermi_level_per_eV_per_atom": 0.36, "mean_states_per_eV_per_atom_in_ranges_from_the_fermi_level": {"−1.5 to 0 eV": 1.56, "−0.3 to 0 eV": 0.39, "0 to 0.3 eV": 0.37, "0 to 1.5 eV": 0.68}, "shares_at_the_fermi_level_percent": {"Fe 3d": 49, "Ta 5d": 21, "Sc 3d": 10, "the rest": 20}, "states_at_the_fermi_level_per_eV_per_atom_of_its_element": {"Sc 3d": 0.15, "Ta 5d": 0.31, "Fe 3d": 0.36}}, "structure": {"cell": {"a": 6.134}, "sites": [["Sc", "4a", 0, 0, 0], ["Ta", "4b", 0.5, 0.5, 0.5], ["Fe", "8c", 0.25, 0.25, 0.25]], "relaxed_in": "r²SCAN", "starting_structure": "a calculated one from the Materials Project"}, "ground_state": {"method": "r²SCAN", "program": "our DFT code", "energy_above_hull_meV_per_atom": 133, "magnetic_order": "antiferromagnetic"}, "notes_on_the_results": {"notes": ["Within 1.5 eV of the Fermi level the density of states, per eV and atom and averaged over about 0.1 eV, is highest (2.75) at −1.20 eV. It stays above half of that from −2.33 to −0.68 eV, which reaches beyond those 1.5 eV. Within 1.5 eV of the Fermi level it is lowest (0.33) at −0.10 eV.", "The remaining notes are on the crystal's structure and ground state.", "Another structure of this formula, one from Alexandria in space group P4/mmm, lies 30 meV per atom below the crystal.", "In its magnetic order, a distortion strains the crystal by up to 0.6%, which is averaged out in the structure that is given."]}, "run_times": {"this_property": ["Our DFT code, r²SCAN single point with density of states (8 atoms, 384 k-points, 2,475-point k-mesh for the density of states, spin-polarised): 33 s on 16 vCPUs (AMD EPYC)."]}}